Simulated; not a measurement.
{"what": "Decomposition of Al(CH2CHCH2)(CH3)2 in the gas", "formula": "AlC5H11", "abbreviations": {"CH2CHCH2": "allyl"}, "about": "The first step by which one uncharged molecule falls into two, in the gas, which competes with atomic layer deposition. Routes of several steps, chains of radicals, reactions between molecules and those on surfaces weren't searched, and any of them can be far faster. The molecule is a precursor, a co-reactant or a possible by-product of a cycle that deposits a conductor, and may never have been made. Formulas show which atoms are joined, and no multiple bonds.", "method": {"program": "The DFT code, in Gaussian basis sets, with all electrons and scalar relativity (X2C), but for the values that are marked as in plane waves.", "search": "The learned potential OrbMol-v2 searched each species' shapes, conformers and spins. It also ranked the breaking of every bond outside a ring, and the usual eliminations, in which an atom or group moves through a ring of up to six to another that then leaves. It sought the saddles of up to six with low products. DFT followed the loss of each ligand from a metal, and what the potential found likeliest of the rest. Retro-ene steps, those that break two bonds of a ring, and most within one alkyl group weren't searched.", "structures": "The lowest few forms of each low spin, and the saddles, were relaxed in PBE0-D3(BJ), which also gave the harmonic vibrations. That used x2c-TZVPPall on C and H, and the energies' basis on other atoms.", "energies": "Single points on those structures, each with a search for lower electronic states, in x2c-TZVPPall (quadruple zeta from K on) with added diffuse functions, and with no counterpoise correction. Open shells are unrestricted, and so is a singlet where that lowers it. Each species has the spin that is lowest in ωB97M-V, which is the main method, and a saddle has the molecule's. ωB97M(2) is a double hybrid, which can fail badly for a partly filled d shell.", "CCSD(T)": "On restricted Hartree–Fock orbitals, in x2c-TZVPPall, plus MP2's change on going to x2c-QZVPPall with added diffuse functions. Hf to Hg instead have cc-pwCVTZ-PP and cc-pwCVQZ-PP, with core potentials. The valence is correlated, with any shells just under it. It isn't extrapolated to a complete basis.", "plane_waves": "Four functionals that are used on metals' surfaces are shown for comparison, and enter no rate. They are PAW single points on the same structures and spins, with 10 Å or more between periodic images, and cutoffs centred on 510 or 570 eV. RPBE has no dispersion, and optB88-vdW is close kin to rev-vdW-DF2, so their agreement shows little.", "thermal_terms": "An ideal gas of rigid rotors with unscaled harmonic vibrations, in one conformer. The entropy of modes under about 100 cm⁻¹ is damped by Grimme's formula. All the methods share these terms, and the spin–orbit shift.", "charges_and_bond_orders": "Intrinsic charges come from the DFT code's own form of intrinsic atomic orbitals, and bond orders are Wiberg–Mayer indices in similar orbitals.", "rates": "A channel with a saddle has transition-state theory's rate, with no tunnelling. One without is a rough ceiling, as no path was calculated: the equilibrium constant, times the rate at which its products would rejoin at every collision of hard spheres 5 Å across. That ceiling and kT/h cap every channel. A barrier to rejoining, a change of spin or the need to line up can make the real rate lower by powers of ten. Each is then slowed to 100 Pa of N2 by Lindemann and Hinshelwood's formula, with strong collisions and harmonic states. They're forward rates alone, and an error of 10 kJ/mol changes one 8-fold at 300 °C. The shared entropies' error can be tenfold too, and isn't in the spread."}, "check_against_measurements": "A check on 9 measured activation energies (of β-hydride elimination from alkyls of B, Al and Ga, and of the decay of SiH4, Si2H6 and GeH4) missed its marks, as only 5 gave a saddle in PBE0. With ωB97M-V added for such saddles, 9 of the same cases give one, and ωB97M-V is off by a mean of 10 kJ/mol (6.3%), and most on Si2H6, whose saddle lies under its products. Its changes between like molecules are 83% off, and too few are clear for a verdict. On 36 measured main-group bond enthalpies (nearly all to H, halogens or alkyls, and none of them to Ga or In), ωB97M-V is off by a mean of 10 kJ/mol (3.1%), and passes the marks that were set beforehand. Against 5 measured rates of silanes' and aluminium alkyls' eliminations at high pressure, the rates were off by a mean factor of 18.1 in ωB97M-V, 19.8 in PBE0-D3(BJ) and 86.0 in r²SCAN-D4. As free-energy barriers, in ωB97M-V, 8 differences between them of over 0.2 eV (0.68 on average) were 29% off, and 100% had the right sign. So ωB97M-V missed our pass mark (tenfold, with differences under 50% off and 85% right in sign). No transition metal's rate was checked, nor the slowing at low pressure.", "searched": {"starts_of_the_molecule": 36, "channels_ranked_by_the_learned_potential": 12, "saddles_sought": 6, "saddles_that_it_found": 6}, "doubts": ["Some of these results are doubtful; see the notes after them."], "channels": [{"reaction": "Al(CH2CHCH2)(CH3)2 → AlH(CH3)2 + CH2CCH2", "how": "H moves from C to Al, in a form in which a ligand has partly or wholly let go of the metal", "products_less_the_molecule": {"enthalpy_at_298_K_kJ_per_mol": {"ωB97M-V": 171.3, "PBE0-D3(BJ)": 186.3, "r²SCAN-D4": 180.9, "ωB97M(2)": 172.7, "CCSD(T)": 168.9}, "agreement": "They agree on its sign, and span 17 kJ/mol, or 10% of ωB97M-V's.", "the_same_in_plane_waves": {"rev-vdW-DF2": 162.0, "r²SCAN+rVV10": 183.8, "optB88-vdW": 159.1, "RPBE": 136.2}, "PBE0-D3(BJ)_entropy_at_298_K_and_1_bar_J_per_mol_K": 163}, "saddle": {"notes": "It's the lowest of 16 tries with the learned potential, refined in PBE0-D3(BJ). Only the potential's own saddle, which lies close by, was followed downhill to both sides. At the saddle these bonds of the molecule are already open: Al–C (3.40 Å). So it may join an isomer of the molecule to a complex of the products. The opening's own barrier wasn't calculated, which makes the rate a ceiling for this route, and another molecule's saddle may be of another kind.", "over_the_molecule": {"enthalpy_at_298_K_kJ_per_mol": {"ωB97M-V": 183.4, "PBE0-D3(BJ)": 181.7, "r²SCAN-D4": 172.9, "ωB97M(2)": 187.6, "CCSD(T)": 184.9}, "agreement": "They agree on its sign, and span 15 kJ/mol, or 8% of ωB97M-V's.", "the_same_in_plane_waves": {"rev-vdW-DF2": 161.1, "r²SCAN+rVV10": 173.6, "optB88-vdW": 159.9, "RPBE": 159.7}, "PBE0-D3(BJ)_entropy_at_298_K_and_1_bar_J_per_mol_K": -8}, "in_PBE0-D3(BJ)": {"imaginary_wavenumber_cm⁻¹": 570, "breaking": [{"bond": "C–H", "length_Å": 1.822, "PBE0_order": 0.2}, {"bond": "Al–C", "length_Å": 2.186, "PBE0_order": 0.37}], "forming": [{"bond": "Al–H", "length_Å": 1.646, "PBE0_order": 0.59}], "atoms_Å": "Al 0.000 0.000 0.000; C -0.271 2.101 -2.660; H -0.260 1.331 -3.415; H -0.355 3.140 -2.969; C -0.189 1.857 -1.379; H -0.084 0.057 -1.643; C -0.143 2.181 -0.062; H -1.063 2.410 0.465; H 0.789 2.528 0.371; C 1.816 -0.406 0.623; H 1.938 -0.169 1.684; H 2.567 0.159 0.066; H 2.049 -1.467 0.499; C -1.679 -0.630 0.796; H -1.788 -1.713 0.687; H -1.724 -0.407 1.866; H -2.547 -0.167 0.321"}}, "ceiling_on_the_forward_rate_at_300_°C": {"log10_per_s_in_100_Pa_of_N2": {"ωB97M-V": -4.0, "PBE0-D3(BJ)": -3.8, "r²SCAN-D4": -3.0, "ωB97M(2)": -4.4, "CCSD(T)": -4.1}, "in_ωB97M-V": {"at_high_pressure": {"log10_per_s": -4.0, "Arrhenius_energy_kJ_per_mol": 189, "log10_of_the_prefactor_per_s": 13.3}, "log10_of_the_share_of_10_Pa_of_this_reactant_that_this_step_alone_would_split_at_equilibrium": -1.5}}}, {"reaction": "Al(CH2CHCH2)(CH3)2 → Al(CH2CHCH)(CH3) + CH4", "how": "H moves from C to C through a ring of 4 atoms, and the bond between that C and Al breaks", "products_less_the_molecule": {"enthalpy_at_298_K_kJ_per_mol": {"ωB97M-V": 87.7, "PBE0-D3(BJ)": 95.2, "r²SCAN-D4": 98.9, "ωB97M(2)": 83.5, "CCSD(T)": 82.9}, "agreement": "They agree on its sign, and span 16 kJ/mol, or 18% of ωB97M-V's.", "the_same_in_plane_waves": {"rev-vdW-DF2": 88.5, "r²SCAN+rVV10": 100.7, "optB88-vdW": 89.5, "RPBE": 67.8}, "PBE0-D3(BJ)_entropy_at_298_K_and_1_bar_J_per_mol_K": 129}, "saddle": {"notes": "It's the lowest of 16 tries with the learned potential, refined in PBE0-D3(BJ). Only the potential's own saddle, which lies close by, was followed downhill to both sides.", "over_the_molecule": {"enthalpy_at_298_K_kJ_per_mol": {"ωB97M-V": 208.1, "PBE0-D3(BJ)": 195.3, "r²SCAN-D4": 193.7, "ωB97M(2)": 209.0, "CCSD(T)": 206.0}, "agreement": "They agree on its sign, and span 15 kJ/mol, or 7% of ωB97M-V's.", "the_same_in_plane_waves": {"rev-vdW-DF2": 186.1, "r²SCAN+rVV10": 193.0, "optB88-vdW": 191.4, "RPBE": 186.9}, "PBE0-D3(BJ)_entropy_at_298_K_and_1_bar_J_per_mol_K": -12}, "in_PBE0-D3(BJ)": {"imaginary_wavenumber_cm⁻¹": 1400, "breaking": [{"bond": "C–H", "length_Å": 1.493, "PBE0_order": 0.34}, {"bond": "Al–C", "length_Å": 2.153, "PBE0_order": 0.37}], "forming": [{"bond": "C–H", "length_Å": 1.443, "PBE0_order": 0.37}], "atoms_Å": "Al 0.000 0.000 0.000; C -0.573 1.714 -0.776; H -1.515 1.689 -1.331; H -0.556 2.655 -0.221; C 0.608 1.552 -1.707; H 0.745 2.207 -2.573; C 1.427 0.525 -1.412; H 1.636 0.381 0.059; H 2.286 0.273 -2.026; C 1.510 0.340 1.496; H 2.239 1.148 1.583; H 1.963 -0.594 1.830; H 0.705 0.599 2.198; C -0.815 -1.731 0.358; H -0.059 -2.514 0.454; H -1.389 -1.712 1.289; H -1.499 -2.025 -0.442"}}, "forward_rate_at_300_°C": {"log10_per_s_in_100_Pa_of_N2": {"ωB97M-V": -6.5, "PBE0-D3(BJ)": -5.3, "r²SCAN-D4": -5.1, "ωB97M(2)": -6.5, "CCSD(T)": -6.3}, "in_ωB97M-V": {"at_high_pressure": {"log10_per_s": -6.5, "Arrhenius_energy_kJ_per_mol": 213, "log10_of_the_prefactor_per_s": 13.0}, "log10_of_the_share_of_10_Pa_of_this_reactant_that_this_step_alone_would_split_at_equilibrium": 0.0}}}, {"reaction": "Al(CH2CHCH2)(CH3)2 → Al(CH3)2 + CH2CHCH2", "how": "a ligand leaves the metal", "products_less_the_molecule": {"enthalpy_at_298_K_kJ_per_mol": {"ωB97M-V": 298.0, "PBE0-D3(BJ)": 275.4, "r²SCAN-D4": 265.6, "ωB97M(2)": 293.3, "CCSD(T)": 285.2}, "agreement": "They agree on its sign, and span 32 kJ/mol, or 11% of ωB97M-V's.", "the_same_in_plane_waves": {"rev-vdW-DF2": 267.9, "r²SCAN+rVV10": 267.4, "optB88-vdW": 265.5, "RPBE": 234.7}, "PBE0-D3(BJ)_entropy_at_298_K_and_1_bar_J_per_mol_K": 171}, "ceiling_on_the_forward_rate_at_300_°C": {"log10_per_s_in_100_Pa_of_N2": {"ωB97M-V": -8.3, "PBE0-D3(BJ)": -6.3, "r²SCAN-D4": -5.4, "ωB97M(2)": -7.9, "CCSD(T)": -7.1}, "in_ωB97M-V": {"at_high_pressure": {"log10_per_s": -8.3, "Arrhenius_energy_kJ_per_mol": 295, "log10_of_the_prefactor_per_s": 18.6}, "log10_of_the_share_of_10_Pa_of_this_reactant_that_this_step_alone_would_split_at_equilibrium": -7.1}}}, {"reaction": "Al(CH2CHCH2)(CH3)2 → Al(CH3) + CH3CH2CHCH2", "how": "C and C join and leave the same Al", "products_less_the_molecule": {"enthalpy_at_298_K_kJ_per_mol": {"ωB97M-V": 159.7, "PBE0-D3(BJ)": 170.2, "r²SCAN-D4": 192.9, "ωB97M(2)": 155.2, "CCSD(T)": 152.3}, "agreement": "They agree on its sign, and span 41 kJ/mol, or 25% of ωB97M-V's.", "the_same_in_plane_waves": {"rev-vdW-DF2": 154.3, "r²SCAN+rVV10": 194.0, "optB88-vdW": 157.1, "RPBE": 142.4}, "PBE0-D3(BJ)_entropy_at_298_K_and_1_bar_J_per_mol_K": 135}, "saddle": {"notes": "It's the lowest of 16 tries with the learned potential, refined in PBE0-D3(BJ). Only the potential's own saddle, which lies close by, was followed downhill to both sides.", "over_the_molecule": {"enthalpy_at_298_K_kJ_per_mol": {"ωB97M-V": 246.4, "PBE0-D3(BJ)": 233.9, "r²SCAN-D4": 236.9, "ωB97M(2)": 249.6, "CCSD(T)": 249.2}, "agreement": "They agree on its sign, and span 16 kJ/mol, or 6% of ωB97M-V's.", "the_same_in_plane_waves": {"rev-vdW-DF2": 224.4, "r²SCAN+rVV10": 235.0, "optB88-vdW": 230.9, "RPBE": 231.5}, "PBE0-D3(BJ)_entropy_at_298_K_and_1_bar_J_per_mol_K": -28}, "in_PBE0-D3(BJ)": {"imaginary_wavenumber_cm⁻¹": 654, "breaking": [{"bond": "Al–C", "length_Å": 2.17, "PBE0_order": 0.35}, {"bond": "Al–C", "length_Å": 2.303, "PBE0_order": 0.18}], "forming": [{"bond": "C–C", "length_Å": 1.93, "PBE0_order": 0.59}], "atoms_Å": "Al 0.000 0.000 0.000; C 0.260 -0.344 -2.262; H -0.602 -0.460 -2.926; H 1.148 -0.815 -2.674; C 0.483 0.937 -1.642; H 1.389 1.485 -1.862; C -0.747 1.506 -0.974; H -1.679 1.481 -1.544; H -0.595 2.476 -0.506; C 0.854 -0.510 1.675; H 0.186 -1.110 2.299; H 1.132 0.376 2.249; H 1.763 -1.093 1.505; C -0.491 -1.754 -1.180; H -0.100 -2.461 -1.906; H -0.166 -2.196 -0.220; H -1.578 -1.761 -1.233"}}, "forward_rate_at_300_°C": {"log10_per_s_in_100_Pa_of_N2": {"ωB97M-V": -10.8, "PBE0-D3(BJ)": -9.6, "r²SCAN-D4": -9.9, "ωB97M(2)": -11.1, "CCSD(T)": -11.0}, "in_ωB97M-V": {"at_high_pressure": {"log10_per_s": -10.8, "Arrhenius_energy_kJ_per_mol": 252, "log10_of_the_prefactor_per_s": 12.2}, "log10_of_the_share_of_10_Pa_of_this_reactant_that_this_step_alone_would_split_at_equilibrium": -1.7}}}, {"reaction": "Al(CH2CHCH2)(CH3)2 → Al(CH2CHCH2)(CH3) + CH3", "how": "a ligand leaves the metal", "products_less_the_molecule": {"enthalpy_at_298_K_kJ_per_mol": {"ωB97M-V": 344.1, "PBE0-D3(BJ)": 316.4, "r²SCAN-D4": 299.2, "ωB97M(2)": 339.8, "CCSD(T)": 331.1}, "agreement": "They agree on its sign, and span 45 kJ/mol, or 13% of ωB97M-V's.", "the_same_in_plane_waves": {"rev-vdW-DF2": 311.9, "r²SCAN+rVV10": 299.1, "optB88-vdW": 311.1, "RPBE": 285.8}, "PBE0-D3(BJ)_entropy_at_298_K_and_1_bar_J_per_mol_K": 146}, "ceiling_on_the_forward_rate_at_300_°C": {"log10_per_s_in_100_Pa_of_N2": {"ωB97M-V": -13.6, "PBE0-D3(BJ)": -11.1, "r²SCAN-D4": -9.5, "ωB97M(2)": -13.2, "CCSD(T)": -12.4}, "in_ωB97M-V": {"at_high_pressure": {"log10_per_s": -13.6, "Arrhenius_energy_kJ_per_mol": 344, "log10_of_the_prefactor_per_s": 17.8}, "log10_of_the_share_of_10_Pa_of_this_reactant_that_this_step_alone_would_split_at_equilibrium": -9.8}}}], "these_channels_together": {"conditions": "10 Pa of the vapour in 100 Pa of N2. In ωB97M-V at 300 °C the fastest is Al(CH2CHCH2)(CH3)2 → AlH(CH3)2 + CH2CCH2, which has only a ceiling. It's for single molecules, with no oligomer counted.", "fastest_of_them_at_300_°C": "the same in every method", "log10_of_the_ceiling_on_the_forward_rate_per_s": {"100 °C": {"ωB97M-V": -13.2, "PBE0-D3(BJ)": -12.9, "r²SCAN-D4": -11.7, "ωB97M(2)": -13.8, "CCSD(T)": -13.4}, "200 °C": {"ωB97M-V": -7.6, "PBE0-D3(BJ)": -7.4, "r²SCAN-D4": -6.4, "ωB97M(2)": -8.1, "CCSD(T)": -7.8}, "300 °C": {"ωB97M-V": -4.0, "PBE0-D3(BJ)": -3.8, "r²SCAN-D4": -3.0, "ωB97M(2)": -4.4, "CCSD(T)": -4.1}, "400 °C": {"ωB97M-V": -1.4, "PBE0-D3(BJ)": -1.2, "r²SCAN-D4": -0.6, "ωB97M(2)": -1.7, "CCSD(T)": -1.5}}, "spread_across_methods_in_powers_of_ten": {"100 °C": 2.1, "200 °C": 1.6, "300 °C": 1.3, "400 °C": 1.2}, "°C_at_which_the_ceiling_on_the_forward_rate_reaches_0.01_per_s": {"ωB97M-V": 375, "PBE0-D3(BJ)": 365, "r²SCAN-D4": 335, "ωB97M(2)": 390, "CCSD(T)": 380}, "°C_at_which_Al(CH2CHCH2)(CH3)2 → AlH(CH3)2 + CH2CCH2_alone_would_split_1%_of_10_Pa_of_its_reactant_at_equilibrium": {"ωB97M-V": 265, "PBE0-D3(BJ)": 315, "r²SCAN-D4": 300, "ωB97M(2)": 270, "CCSD(T)": 260}}, "species": [{"species": "Al(CH2CHCH2)(CH3)2", "spin_in_ωB97M-V": "singlet", "in_PBE0-D3(BJ)": {"ligands": [{"ligand": "CH2CHCH2", "count": 1, "distances_Å": {"Al–C": [2.043, 2.206, 2.456]}, "summed_bond_order": 1.03, "intrinsic_charge_e": -0.34}, {"ligand": "CH3", "count": 2, "distances_Å": {"Al–C": [1.956]}, "summed_bond_order": 0.84, "intrinsic_charge_e": -0.39}], "centre's_charge_e": {"intrinsic": 1.1, "Bader": 2.29}, "dipole_moment_D": 0.73, "highest_filled_level_eV": -6.56, "orbital_gap_eV": 5.96, "zero_point_energy_kJ_per_mol": 370.7, "entropy_at_298_K_J_per_mol_K": 398, "atoms_Å": "Al 0.000 0.000 0.000; C 1.045 0.628 -2.132; H 0.352 -0.013 -2.667; H 2.093 0.535 -2.377; C 0.608 1.646 -1.336; H 1.377 2.274 -0.890; C -0.714 1.756 -0.762; H -1.546 1.471 -1.402; H -0.902 2.640 -0.165; C 1.199 0.004 1.546; H 0.639 -0.162 2.471; H 1.735 0.950 1.659; H 1.944 -0.793 1.481; C -0.979 -1.583 -0.613; H -0.312 -2.434 -0.773; H -1.707 -1.886 0.147; H -1.531 -1.408 -1.538"}}, {"species": "Al(CH3)2", "spin_in_ωB97M-V": "doublet", "in_PBE0-D3(BJ)": {"ligands": [{"ligand": "CH3", "count": 2, "distances_Å": {"Al–C": [1.969]}, "summed_bond_order": 0.87, "intrinsic_charge_e": -0.38}], "centre's_charge_e": {"intrinsic": 0.76, "Bader": 1.49}, "atoms_Å": "Al 0.000 0.000 0.000; C 1.022 0.867 -1.443; H 1.653 1.657 -1.020; H 1.660 0.190 -2.011; H 0.329 1.350 -2.141; C -1.183 1.140 1.086; H -1.712 0.611 1.879; H -0.596 1.945 1.544; H -1.927 1.615 0.437"}}, {"species": "CH2CHCH2", "spin_in_ωB97M-V": "doublet", "in_PBE0-D3(BJ)": {"bond_lengths_Å": {"C–H": [1.08, 1.09], "C–C": [1.38]}, "atoms_Å": "C 0.000 0.000 0.000; H -0.491 -0.915 0.302; H 0.839 0.341 0.595; C -0.421 0.713 -1.101; H -1.267 0.323 -1.661; C 0.154 1.884 -1.545; H -0.220 2.401 -2.418; H 1.000 2.319 -1.027"}}, {"species": "Al(CH2CHCH2)(CH3)", "spin_in_ωB97M-V": "doublet", "in_PBE0-D3(BJ)": {"ligands": [{"ligand": "CH2CHCH2", "count": 1, "distances_Å": {"Al–C": [2.137, 2.142, 2.145]}, "summed_bond_order": 1.35, "intrinsic_charge_e": -0.38}, {"ligand": "CH3", "count": 1, "distances_Å": {"Al–C": [1.971]}, "summed_bond_order": 0.87, "intrinsic_charge_e": -0.36}], "centre's_charge_e": {"intrinsic": 0.74, "Bader": 1.66}, "atoms_Å": "Al 0.000 0.000 0.000; C -0.566 -1.937 0.718; H -1.424 -2.154 0.088; H -0.692 -2.182 1.764; C 0.726 -2.005 0.151; H 1.568 -2.073 0.837; C 0.991 -1.517 -1.148; H 2.017 -1.449 -1.484; H 0.260 -1.696 -1.932; C 1.022 1.249 1.131; H 1.703 0.697 1.786; H 0.362 1.848 1.761; H 1.617 1.936 0.525"}}, {"species": "CH3", "spin_in_ωB97M-V": "doublet", "in_PBE0-D3(BJ)": {"bond_lengths_Å": {"C–H": [1.08]}, "atoms_Å": "C 0.000 0.000 0.000; H 0.208 0.568 0.894; H -0.318 -1.029 0.076; H 0.110 0.460 -0.970"}}, {"species": "AlH(CH3)2", "spin_in_ωB97M-V": "singlet", "in_PBE0-D3(BJ)": {"ligands": [{"ligand": "CH3", "count": 2, "distances_Å": {"Al–C": [1.953]}, "summed_bond_order": 0.84, "intrinsic_charge_e": -0.39}, {"ligand": "H", "count": 1, "distances_Å": {"Al–H": [1.594]}, "summed_bond_order": 0.9, "intrinsic_charge_e": -0.25}], "centre's_charge_e": {"intrinsic": 1.03, "Bader": 2.27}, "atoms_Å": "Al 0.000 0.000 0.000; C 1.886 -0.246 0.446; H 1.980 -0.956 1.276; H 2.354 0.683 0.782; H 2.473 -0.646 -0.384; C -0.869 -0.971 -1.455; H -1.599 -1.682 -1.053; H -0.172 -1.534 -2.079; H -1.434 -0.293 -2.103; H -0.877 0.999 0.879"}}, {"species": "CH2CCH2", "spin_in_ωB97M-V": "singlet", "in_PBE0-D3(BJ)": {"bond_lengths_Å": {"C–H": [1.08], "C–C": [1.3]}, "atoms_Å": "C 0.000 0.000 0.000; H -0.101 0.753 0.773; H -0.840 -0.154 -0.668; C 1.090 -0.696 -0.121; C 2.181 -1.391 -0.241; H 2.994 -1.053 -0.872; H 2.307 -2.331 0.285"}}, {"species": "Al(CH2CHCH)(CH3)", "spin_in_ωB97M-V": "singlet", "in_PBE0-D3(BJ)": {"ligands": [{"ligand": "CH3", "count": 1, "distances_Å": {"Al–C": [1.948]}, "summed_bond_order": 0.84, "intrinsic_charge_e": -0.37}, {"ligand": "CH2CHCH", "count": 1, "distances_Å": {"Al–C": [1.918, 1.97]}, "summed_bond_order": 1.6, "intrinsic_charge_e": -0.74}], "centre's_charge_e": {"intrinsic": 1.12, "Bader": 2.27}, "atoms_Å": "Al 0.000 0.000 0.000; C 1.524 -0.340 1.166; H 1.822 -1.391 1.163; H 1.311 -0.049 2.198; H 2.389 0.249 0.844; C -1.059 -0.817 -1.374; H -1.287 -1.660 -2.016; C -1.763 0.334 -1.413; H -2.609 0.510 -2.085; C -1.305 1.409 -0.441; H -2.079 1.687 0.279; H -0.983 2.325 -0.942"}}, {"species": "CH4", "spin_in_ωB97M-V": "singlet", "in_PBE0-D3(BJ)": {"bond_lengths_Å": {"C–H": [1.09]}, "atoms_Å": "C 0.000 0.000 0.000; H 0.445 -0.873 -0.475; H -1.022 0.125 -0.354; H -0.004 -0.137 1.080; H 0.582 0.885 -0.251"}}, {"species": "Al(CH3)", "spin_in_ωB97M-V": "singlet", "in_PBE0-D3(BJ)": {"ligands": [{"ligand": "CH3", "count": 1, "distances_Å": {"Al–C": [1.987]}, "summed_bond_order": 0.87, "intrinsic_charge_e": -0.43}], "centre's_charge_e": {"intrinsic": 0.43, "Bader": 0.8}, "atoms_Å": "Al 0.000 0.000 0.000; C 0.230 0.130 -1.970; H 0.408 -0.853 -2.424; H -0.657 0.555 -2.455; H 1.081 0.768 -2.239"}}, {"species": "CH3CH2CHCH2", "spin_in_ωB97M-V": "singlet", "in_PBE0-D3(BJ)": {"bond_lengths_Å": {"C–H": [1.08, 1.09, 1.1], "C–C": [1.33, 1.49, 1.52]}, "atoms_Å": "C 0.000 0.000 0.000; H 0.498 0.916 -0.295; H -1.077 0.041 0.100; C 0.667 -1.122 0.230; H 0.108 -2.007 0.525; C 2.146 -1.310 0.127; H 2.512 -1.682 1.091; H 2.339 -2.128 -0.578; C 2.934 -0.082 -0.283; H 2.622 0.280 -1.265; H 4.001 -0.307 -0.334; H 2.799 0.733 0.431"}}], "relaxed_again_in_plane_waves": {"method": "From the same search, relaxed in rev-vdW-DF2 with the spin held, and with vibrations by finite differences. Its entropy is harmonic, at 1 bar, with softer modes raised to 50 cm⁻¹.", "species": [{"species": "Al(CH2CHCH2)(CH3)2", "in_rev-vdW-DF2": {"spin": "singlet", "entropy_at_298_K_J_per_mol_K": 403, "wavenumbers_cm⁻¹_(imaginary_as_negative)": "60 73 106 133 153 160 183 337 412 452 580 598 602 650 667 700 720 748 797 856 919 992 1016 1185 1188 1193 1265 1388 1402 1408 1412 1412 1436 1536 2931 2932 2996 3000 3008 3012 3016 3023 3050 3112 3145"}}]}, "notes_on_the_results": {"doubts": ["The DFT code warned of CH2CHCH2 in CCSD(T) (reference not lowest), so that method's value is less sure."]}, "run_times": ["search over shapes, conformers and spins, with the learned potential OrbMol-v2, 11 runs (4 to 17 atoms): 14 to 139 s each on 4 vCPUs (AMD EPYC, Intel Xeon).", "rev-vdW-DF2 relaxations and vibrations in plane waves, in the DFT code (17 atoms): 1,758 s on 8 vCPUs (AMD EPYC).", "single points in four functionals in plane waves, in the DFT code, 15 runs (4 to 17 atoms): 61 to 227 s each on 8 vCPUs (AMD EPYC).", "PBE0-D3(BJ) relaxations and vibrations, in the DFT code (17 atoms): 92 s on 8 vCPUs (AMD EPYC).", "single points in four functionals, with PBE0's charges and bond orders, in the DFT code, 4 runs (17 atoms): 38 to 71 s each on 8 vCPUs (AMD EPYC).", "survey of the ways to fall apart, with the learned potential OrbMol-v2 (17 atoms): 56 s on 4 vCPUs (AMD EPYC).", "CCSD(T) in a triple-zeta basis, and MP2 in a quadruple-zeta one, in the DFT code, 6 runs (12 to 17 atoms): 31 to 125 s each on 16 vCPUs (AMD EPYC).", "PBE0-D3(BJ) relaxations and vibrations, in the DFT code, 10 runs (4 to 13 atoms): 8 to 140 s each on 4 vCPUs (AMD EPYC).", "single points in four functionals, with PBE0's charges and bond orders, in the DFT code, 10 runs (4 to 13 atoms): 8 to 59 s each on 4 vCPUs (AMD EPYC).", "CCSD(T) in a triple-zeta basis, and MP2 in a quadruple-zeta one, in the DFT code, 5 runs (8 to 12 atoms): 9 to 24 s each on 8 vCPUs (AMD EPYC).", "CCSD(T) in a triple-zeta basis, and MP2 in a quadruple-zeta one, in the DFT code, 4 runs (4 to 7 atoms): 4 to 7 s each on 4 vCPUs (AMD EPYC).", "search for a saddle point, with the learned potential OrbMol-v2, 6 runs (17 atoms): 146 to 699 s each on 4 vCPUs (AMD EPYC, Intel Xeon).", "PBE0-D3(BJ) saddle search and vibrations, in the DFT code, 3 runs (17 atoms): 68 to 71 s each on 8 vCPUs (AMD EPYC)."]}